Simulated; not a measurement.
{"material": "InSb/Cd₀.₆₂₅Mg₀.₃₇₅Te on Cd₀.₆₂₅Mg₀.₃₇₅Te(110)", "family": "junctions between semiconductors of different families", "design": {"substrate": "Cd0.625Mg0.375Te", "face": "110", "first": "InSb", "second": "Cd0.625Mg0.375Te"}, "junction": "InSb/Cd₀.₆₂₅Mg₀.₃₇₅Te on Cd₀.₆₂₅Mg₀.₃₇₅Te(110)", "substrate": "Cd0.625Mg0.375Te", "face": "110", "method": "VASP. Each layer is strained to the substrate's lattice and relaxed in r²SCAN+rVV10. Its band edges are HSE06's, plus the shift that spin–orbit coupling gives the valence edge in r²SCAN. A superlattice of the two, relaxed in r²SCAN, lines them up. An alloy's conduction edge is the centre of its lowest unfolded valley. Its valence edge comes from the centre of its cell's three top levels, split again by the standard three-band formula, with its parents' calculated splitting under this strain and the cell's own strength of spin–orbit coupling.", "check_against_measurements": {"summary": "Against 14 measured junctions between families, the barrier for holes missed by 0.38 eV on average and by up to 0.75. Ten have germanium or its tin alloy as one side, six of them from one laboratory, and all ten steps came out too large in size. Only two join a III–V to a II–VI, and both came out about 0.2 eV too small. The other two, with silicon and copper chloride, came out 0.6 eV too small, and silicon-rich layers were left out of these rules after that was seen. Ten were measured on (001), where the offset depends on the interface's make-up, and all were calculated on (110). Barriers for electrons missed by 0.34 on average, their changes were no better than predicting none, and the gaps weren't scored.", "properties": {"barrier for holes": {"bar": "missed, with values 0.38 eV off on average against a bar of 0.34, though its error in a change is 0.17 where predicting no change has 0.49", "least_change_taken_as_resolved": "0.65 eV"}}, "failed": {"barrier for electrons": "an error in a change of 0.34 eV, against a bar of 0.17 and 0.33 for predicting no change"}}, "limits": "The atoms are at rest and the interfaces abrupt. Each layer is taken as coherent and uniform, whether or not it could be grown so. This method's gaps are mostly too small, by up to about 0.3 eV in cubic III–V compounds, 0.5 in cubic II–VI ones and 0.9 in ZnO, so it can close a narrow gap that is really open. Real interfaces between families mix and dope each other, which is left out. Against the centre of the top levels in cells of 256 atoms, in r²SCAN without spin–orbit coupling, an alloy's valence edge was mostly within 0.04 eV, but up to 0.12 too low in alloys of very unlike anions, whose highest, partly localised level lay up to 0.18 above it. The small cell also mixes the valleys, so the conduction edge can lie 0.3 eV above the cell's lowest level, and is then uncertain by about 0.1.", "definition": "A barrier is the step in energy that a carrier meets in passing from the first layer into the second, as the mean of the superlattice's two interfaces. For electrons it is the second layer's conduction edge less the first's, and for holes the first layer's valence edge less the second's.", "barriers_eV": {"HSE06": {"electrons": 0.712, "holes": 1.073}, "HSE06 with spin–orbit coupling": {"electrons": 0.712, "holes": 1.047}}, "alignment_as_calculated": "of type I, with both carriers in the first layer", "first_layer": {"material": "InSb", "cell": "four atoms", "unstrained_a_by_Vegards_law_A": 6.527, "mean_strain_in_plane_percent": -0.43, "strain_along_growth_axis_percent": 0.31, "mean_tensile_stress_in_plane_GPa": -0.4, "mean_bond_lengths_A": {"In–Sb": 2.821}, "band_gap_eV": {"HSE06": 0.327, "HSE06 with spin–orbit coupling": 0.097}, "HSE06_valleys_above_conduction_edge_eV": {"Γ": [-0.0], "L": [0.75, 0.75, 0.69, 0.69], "Δ": [1.39, 1.39, 1.36], "X": [1.51, 1.51, 1.45]}, "r2SCAN_splitting_of_top_two_valence_bands_eV": 0.03, "structure_before_relaxing": {"cell_A": [[4.595, 0.0, 0.0], [0.0, 6.499, 0.0], [0.0, 0.0, 4.627]], "symbols": ["In", "Sb", "In", "Sb"], "positions_A": [[0.0, 0.0, 1.157], [0.0, 1.625, 3.47], [2.298, 3.25, 3.47], [2.298, 4.874, 1.157]]}, "structure_after_relaxing": {"cell_A": [[4.595, 0.0, 0.0], [0.0, 6.499, 0.0], [0.0, 0.0, 4.629]], "symbols": ["In", "Sb", "In", "Sb"], "positions_A": [[-0.0, 0.003, 1.157], [0.0, 1.621, 3.472], [2.298, 3.253, 3.472], [2.298, 4.871, 1.157]]}}, "second_layer": {"material": "Cd0.625Mg0.375Te", "cell": "one special quasirandom structure of 32 atoms", "unstrained_a_by_Vegards_law_A": 6.499, "mean_strain_in_plane_percent": 0.0, "strain_along_growth_axis_percent": -0.04, "mean_tensile_stress_in_plane_GPa": -0.0, "mean_bond_lengths_A": {"Cd–Te": 2.828, "Mg–Te": 2.791}, "band_gap_eV": {"HSE06": 2.112, "HSE06 with spin–orbit coupling": 1.856}, "HSE06_valleys_above_conduction_edge_eV": {"Γ": [0.0], "L": [0.91, 0.92, 0.91, 0.91], "X": [1.25, 1.25, 1.25], "Δ": [1.33, 1.33, 1.33]}, "splitting_of_top_two_valence_bands_from_its_parents_under_this_strain_eV": 0.0, "small_cells_own_highest_level_above_the_valence_edge_eV": 0.011, "structure_before_relaxing": {"cell_A": [[9.191, 0.0, 0.0], [0.0, 12.998, 0.0], [0.0, 0.0, 9.191]], "symbols": ["Cd", "Te", "Cd", "Te", "Cd", "Te", "Cd", "Te", "Cd", "Te", "Cd", "Te", "Mg", "Te", "Mg", "Te", "Cd", "Te", "Cd", "Te", "Mg", "Te", "Cd", "Te", "Mg", "Te", "Cd", "Te", "Mg", "Te", "Mg", "Te"], "positions_A": [[0.0, 0.0, 1.149], [0.0, 1.625, 3.447], [2.298, 3.25, 3.447], [2.298, 4.874, 1.149], [0.0, 0.0, 5.744], [0.0, 1.625, 8.042], [2.298, 3.25, 8.042], [2.298, 4.874, 5.744], [0.0, 6.499, 1.149], [0.0, 8.124, 3.447], [2.298, 9.748, 3.447], [2.298, 11.373, 1.149], [0.0, 6.499, 5.744], [0.0, 8.124, 8.042], [2.298, 9.748, 8.042], [2.298, 11.373, 5.744], [4.595, 0.0, 1.149], [4.595, 1.625, 3.447], [6.893, 3.25, 3.447], [6.893, 4.874, 1.149], [4.595, 0.0, 5.744], [4.595, 1.625, 8.042], [6.893, 3.25, 8.042], [6.893, 4.874, 5.744], [4.595, 6.499, 1.149], [4.595, 8.124, 3.447], [6.893, 9.748, 3.447], [6.893, 11.373, 1.149], [4.595, 6.499, 5.744], [4.595, 8.124, 8.042], [6.893, 9.748, 8.042], [6.893, 11.373, 5.744]]}, "structure_after_relaxing": {"cell_A": [[9.191, 0.0, 0.0], [0.0, 12.998, 0.0], [0.0, 0.0, 9.187]], "symbols": ["Cd", "Te", "Cd", "Te", "Cd", "Te", "Cd", "Te", "Cd", "Te", "Cd", "Te", "Mg", "Te", "Mg", "Te", "Cd", "Te", "Cd", "Te", "Mg", "Te", "Cd", "Te", "Mg", "Te", "Cd", "Te", "Mg", "Te", "Mg", "Te"], "positions_A": [[0.0, -0.011, 1.149], [-0.0, 1.624, 3.449], [2.304, 3.259, 3.45], [2.325, 4.898, 1.146], [0.0, -0.021, 5.745], [-0.0, 1.633, 8.038], [2.306, 3.262, 8.029], [2.3, 4.925, 5.74], [-0.0, 6.512, 1.133], [-0.0, 8.106, 3.47], [2.304, 9.745, 3.455], [2.298, 11.343, 1.125], [-0.0, 6.499, 5.749], [0.0, 8.149, 8.004], [2.3, 9.73, 8.036], [2.326, 11.366, 5.774], [4.595, -0.004, 1.145], [4.595, 1.601, 3.47], [6.887, 3.259, 3.45], [6.866, 4.898, 1.146], [4.596, -0.013, 5.74], [4.595, 1.607, 8.008], [6.885, 3.262, 8.029], [6.891, 4.925, 5.74], [4.595, 6.516, 1.144], [4.595, 8.082, 3.448], [6.887, 9.745, 3.456], [6.893, 11.343, 1.125], [4.595, 6.51, 5.75], [4.596, 8.124, 8.04], [6.891, 9.731, 8.037], [6.865, 11.366, 5.774]]}}, "superlattice_before_relaxing": {"cell_A": [[9.191, 0.0, 0.0], [0.0, 12.998, 0.0], [0.0, 0.0, 36.892]], "symbols": ["In", "Sb", "In", "Sb", "In", "Sb", "In", "Sb", "In", "Sb", "In", "Sb", "In", "Sb", "In", "Sb", "In", "Sb", "In", "Sb", "In", "Sb", "In", "Sb", "In", "Sb", "In", "Sb", "In", "Sb", "In", "Sb", "In", "Sb", "In", "Sb", "In", "Sb", "In", "Sb", "In", "Sb", "In", "Sb", "In", "Sb", "In", "Sb", "In", "Sb", "In", "Sb", "In", "Sb", "In", "Sb", "In", "Sb", "In", "Sb", "In", "Sb", "In", "Sb", "Cd", "Te", "Cd", "Te", "Cd", "Te", "Cd", "Te", "Cd", "Te", "Cd", "Te", "Mg", "Te", "Mg", "Te", "Cd", "Te", "Cd", "Te", "Mg", "Te", "Cd", "Te", "Mg", "Te", "Cd", "Te", "Mg", "Te", "Mg", "Te", "Cd", "Te", "Cd", "Te", "Cd", "Te", "Cd", "Te", "Cd", "Te", "Cd", "Te", "Mg", "Te", "Mg", "Te", "Cd", "Te", "Cd", "Te", "Mg", "Te", "Cd", "Te", "Mg", "Te", "Cd", "Te", "Mg", "Te", "Mg", "Te"], "positions_A": [[0.0, 0.003, 1.157], [0.0, 1.621, 3.472], [2.298, 3.253, 3.472], [2.298, 4.871, 1.157], [0.0, 0.003, 5.787], [0.0, 1.621, 8.101], [2.298, 3.253, 8.101], [2.298, 4.871, 5.787], [0.0, 0.003, 10.416], [0.0, 1.621, 12.731], [2.298, 3.253, 12.731], [2.298, 4.871, 10.416], [0.0, 0.003, 15.045], [0.0, 1.621, 17.36], [2.298, 3.253, 17.36], [2.298, 4.871, 15.045], [0.0, 6.502, 1.157], [0.0, 8.12, 3.472], [2.298, 9.752, 3.472], [2.298, 11.37, 1.157], [0.0, 6.502, 5.787], [0.0, 8.12, 8.101], [2.298, 9.752, 8.101], [2.298, 11.37, 5.787], [0.0, 6.502, 10.416], [0.0, 8.12, 12.731], [2.298, 9.752, 12.731], [2.298, 11.37, 10.416], [0.0, 6.502, 15.045], [0.0, 8.12, 17.36], [2.298, 9.752, 17.36], [2.298, 11.37, 15.045], [4.595, 0.003, 1.157], [4.595, 1.621, 3.472], [6.893, 3.253, 3.472], [6.893, 4.871, 1.157], [4.595, 0.003, 5.787], [4.595, 1.621, 8.101], [6.893, 3.253, 8.101], [6.893, 4.871, 5.787], [4.595, 0.003, 10.416], [4.595, 1.621, 12.731], [6.893, 3.253, 12.731], [6.893, 4.871, 10.416], [4.595, 0.003, 15.045], [4.595, 1.621, 17.36], [6.893, 3.253, 17.36], [6.893, 4.871, 15.045], [4.595, 6.502, 1.157], [4.595, 8.12, 3.472], [6.893, 9.752, 3.472], [6.893, 11.37, 1.157], [4.595, 6.502, 5.787], [4.595, 8.12, 8.101], [6.893, 9.752, 8.101], [6.893, 11.37, 5.787], [4.595, 6.502, 10.416], [4.595, 8.12, 12.731], [6.893, 9.752, 12.731], [6.893, 11.37, 10.416], [4.595, 6.502, 15.045], [4.595, 8.12, 17.36], [6.893, 9.752, 17.36], [6.893, 11.37, 15.045], [0.0, 12.987, 19.666], [9.191, 1.624, 21.966], [2.304, 3.259, 21.968], [2.325, 4.898, 19.664], [0.0, 12.977, 24.263], [9.191, 1.633, 26.556], [2.306, 3.262, 26.547], [2.3, 4.925, 24.257], [9.191, 6.512, 19.65], [9.191, 8.106, 21.988], [2.304, 9.745, 21.973], [2.298, 11.343, 19.643], [9.191, 6.499, 24.266], [0.0, 8.149, 26.521], [2.3, 9.73, 26.554], [2.326, 11.366, 24.291], [4.595, 12.994, 19.663], [4.595, 1.601, 21.988], [6.887, 3.259, 21.968], [6.866, 4.898, 19.664], [4.596, 12.985, 24.258], [4.595, 1.607, 26.525], [6.885, 3.262, 26.547], [6.891, 4.925, 24.257], [4.595, 6.516, 19.661], [4.595, 8.082, 21.965], [6.887, 9.745, 21.973], [6.893, 11.343, 19.643], [4.595, 6.51, 24.267], [4.596, 8.124, 26.557], [6.891, 9.731, 26.554], [6.865, 11.366, 24.291], [0.0, 12.987, 28.853], [9.191, 1.624, 31.154], [2.304, 3.259, 31.155], [2.325, 4.898, 28.851], [0.0, 12.977, 33.45], [9.191, 1.633, 35.743], [2.306, 3.262, 35.734], [2.3, 4.925, 33.444], [9.191, 6.512, 28.837], [9.191, 8.106, 31.175], [2.304, 9.745, 31.16], [2.298, 11.343, 28.83], [9.191, 6.499, 33.453], [0.0, 8.149, 35.709], [2.3, 9.73, 35.741], [2.326, 11.366, 33.478], [4.595, 12.994, 28.85], [4.595, 1.601, 31.175], [6.887, 3.259, 31.155], [6.866, 4.898, 28.851], [4.596, 12.985, 33.445], [4.595, 1.607, 35.713], [6.885, 3.262, 35.734], [6.891, 4.925, 33.444], [4.595, 6.516, 28.848], [4.595, 8.082, 31.152], [6.887, 9.745, 31.16], [6.893, 11.343, 28.83], [4.595, 6.51, 33.454], [4.596, 8.124, 35.744], [6.891, 9.731, 35.741], [6.865, 11.366, 33.478]]}, "superlattice_after_relaxing": {"cell_A": [[9.191, 0.0, 0.0], [0.0, 12.998, 0.0], [0.0, 0.0, 36.892]], "symbols": ["In", "Sb", "In", "Sb", "In", "Sb", "In", "Sb", "In", "Sb", "In", "Sb", "In", "Sb", "In", "Sb", "In", "Sb", "In", "Sb", "In", "Sb", "In", "Sb", "In", "Sb", "In", "Sb", "In", "Sb", "In", "Sb", "In", "Sb", "In", "Sb", "In", "Sb", "In", "Sb", "In", "Sb", "In", "Sb", "In", "Sb", "In", "Sb", "In", "Sb", "In", "Sb", "In", "Sb", "In", "Sb", "In", "Sb", "In", "Sb", "In", "Sb", "In", "Sb", "Cd", "Te", "Cd", "Te", "Cd", "Te", "Cd", "Te", "Cd", "Te", "Cd", "Te", "Mg", "Te", "Mg", "Te", "Cd", "Te", "Cd", "Te", "Mg", "Te", "Cd", "Te", "Mg", "Te", "Cd", "Te", "Mg", "Te", "Mg", "Te", "Cd", "Te", "Cd", "Te", "Cd", "Te", "Cd", "Te", "Cd", "Te", "Cd", "Te", "Mg", "Te", "Mg", "Te", "Cd", "Te", "Cd", "Te", "Mg", "Te", "Cd", "Te", "Mg", "Te", "Cd", "Te", "Mg", "Te", "Mg", "Te"], "positions_A": [[-0.0, -0.023, 1.253], [-0.0, 1.719, 3.467], [2.298, 3.357, 3.468], [2.299, 4.914, 1.13], [-0.0, 0.101, 5.781], [-0.0, 1.719, 8.095], [2.298, 3.349, 8.105], [2.298, 4.961, 5.79], [-0.0, 0.099, 10.404], [-0.0, 1.712, 12.719], [2.297, 3.349, 12.73], [2.297, 4.967, 10.416], [0.0, 0.114, 15.046], [0.0, 1.668, 17.385], [2.3, 3.267, 17.253], [2.302, 4.989, 15.028], [-0.0, 6.515, 1.263], [-0.0, 8.242, 3.482], [2.297, 9.885, 3.445], [2.296, 11.372, 1.067], [-0.0, 6.595, 5.776], [-0.0, 8.215, 8.089], [2.298, 9.847, 8.096], [2.297, 11.465, 5.784], [-0.0, 6.601, 10.403], [-0.0, 8.217, 12.716], [2.298, 9.851, 12.73], [2.297, 11.464, 10.411], [-0.0, 6.619, 15.043], [0.0, 8.174, 17.38], [2.323, 9.748, 17.264], [2.3, 11.476, 15.039], [4.595, -0.026, 1.246], [4.595, 1.718, 3.459], [6.893, 3.357, 3.468], [6.892, 4.914, 1.13], [4.595, 0.101, 5.773], [4.595, 1.717, 8.089], [6.893, 3.349, 8.105], [6.893, 4.961, 5.79], [4.595, 0.098, 10.399], [4.595, 1.716, 12.712], [6.894, 3.349, 12.73], [6.894, 4.967, 10.416], [4.596, 0.117, 15.037], [4.596, 1.661, 17.384], [6.891, 3.267, 17.253], [6.888, 4.989, 15.028], [4.595, 6.518, 1.269], [4.595, 8.245, 3.487], [6.894, 9.885, 3.445], [6.895, 11.372, 1.067], [4.595, 6.597, 5.78], [4.595, 8.213, 8.096], [6.893, 9.847, 8.096], [6.893, 11.465, 5.784], [4.596, 6.599, 10.412], [4.595, 8.218, 12.725], [6.893, 9.851, 12.73], [6.893, 11.464, 10.411], [4.595, 6.638, 15.064], [4.596, 8.119, 17.449], [6.868, 9.747, 17.264], [6.891, 11.476, 15.039], [-0.0, 12.985, 19.6], [9.191, 1.527, 21.984], [2.302, 3.159, 21.98], [2.309, 4.825, 19.666], [0.0, 12.882, 24.285], [9.191, 1.549, 26.569], [2.308, 3.179, 26.544], [2.3, 4.849, 24.255], [9.191, 6.506, 19.602], [9.191, 8.004, 22.012], [2.301, 9.64, 21.975], [2.3, 11.309, 19.674], [9.191, 6.413, 24.297], [0.0, 8.068, 26.536], [2.305, 9.637, 26.548], [2.331, 11.274, 24.29], [4.595, 12.997, 19.614], [4.596, 1.512, 22.017], [6.889, 3.159, 21.98], [6.882, 4.825, 19.666], [4.596, 12.893, 24.278], [4.596, 1.519, 26.536], [6.883, 3.179, 26.544], [6.891, 4.849, 24.255], [4.596, 6.432, 19.685], [4.596, 7.981, 21.99], [6.89, 9.64, 21.975], [6.891, 11.309, 19.674], [4.596, 6.424, 24.301], [4.596, 8.041, 26.57], [6.887, 9.637, 26.548], [6.86, 11.274, 24.29], [0.0, 12.897, 28.866], [9.191, 1.539, 31.167], [2.306, 3.175, 31.147], [2.33, 4.819, 28.848], [0.0, 12.884, 33.461], [9.191, 1.57, 35.752], [2.307, 3.237, 35.801], [2.3, 4.828, 33.447], [9.191, 6.427, 28.853], [9.191, 8.011, 31.204], [2.307, 9.647, 31.143], [2.299, 11.25, 28.82], [9.191, 6.386, 33.465], [0.0, 8.07, 35.719], [2.298, 9.675, 35.731], [2.331, 11.279, 33.46], [4.596, 12.905, 28.863], [4.596, 1.511, 31.194], [6.885, 3.175, 31.147], [6.861, 4.819, 28.848], [4.596, 12.896, 33.458], [4.596, 1.544, 35.722], [6.884, 3.238, 35.801], [6.891, 4.828, 33.447], [4.596, 6.437, 28.85], [4.596, 7.979, 31.168], [6.884, 9.647, 31.143], [6.892, 11.25, 28.82], [4.596, 6.394, 33.459], [4.595, 8.068, 35.721], [6.893, 9.675, 35.731], [6.86, 11.279, 33.46]]}, "run_times": ["r²SCAN+rVV10 relaxation of a strained layer in VASP, 2 runs (4 to 32 atoms): 103 to 2,709 s each on 16 vCPUs (AMD EPYC).", "r²SCAN and HSE06 levels of a strained layer in VASP, 2 runs (4 to 32 atoms): 286 to 2,386 s each on 16 vCPUs (AMD EPYC, Intel Xeon).", "r²SCAN levels of a strained layer, without and with spin–orbit coupling, in VASP, 2 runs (4 to 32 atoms): 109 to 1,016 s each on 16 vCPUs (AMD EPYC, Intel Xeon).", "r²SCAN relaxation of the superlattice in VASP (128 atoms): 5,973 s on 60 vCPUs (AMD EPYC)."]}